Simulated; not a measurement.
{"formula": "BaSr3Ag4", "space_group": "Im-3m", "property": "relaxed structure and formation energy", "method": {"name": "r²SCAN", "program": "dft", "known_error": "On alloys and other crystals with few anions or none in our tests, it missed measured formation enthalpies by 0.05 eV per atom and volumes by 1.5% on average. Its competing phases and elements may have used any of our builds. Put on one zero, their energies agreed within 0.13 meV per atom in nine of ten, but about one magnetic run in fifty ended in another state."}, "notes": ["A learned potential took the relaxation's first steps, and DFT finished it. No distortion of lower symmetry was looked for, except any that an order of spins or orbitals brings, so the crystal may be unstable against one.", "The hull is built from a list of measured and predicted phases of these elements, in the same method. Most of those were relaxed by a learned potential and then loosely by DFT, which in a few left the potential's cell as it was.", "In our tests the cohesive energies of 22 transition metals missed by 0.4 eV per atom on average, and a compound carries its elements' errors in proportion.", "The states at the Fermi level are averaged over about 0.1 eV.", "The formation energy is relative to bcc Ba, fcc Sr (ferromagnetic in r²SCAN, unlike the real metal; the moments lower that metal by about 8 meV per Sr atom) and fcc Ag."], "values": {"formation_energy_eV_per_atom": -0.224, "energy_above_hull_meV_per_atom": 60, "cohesive_energy_eV_per_atom": 2.59, "band_gap_eV": 0.0, "states_at_fermi_level_per_eV_per_atom": 0.78, "unenhanced_sommerfeld_coefficient_mJ_per_K2_per_mol_of_atoms": 1.84, "density_g_per_cm3": 5.64, "volume_Å3_per_atom": 30.6, "magnetic_order": "none", "dimensions_of_bonding": 3, "is_polar": false, "nearest_neighbours_Å": {"Ba–Ag": 3.41, "Sr–Ag": 3.41}, "neighbours": {"Ba": "8 Ag at 3.41 Å and 6 Sr at 3.94 Å", "Sr": "8 Ag at 3.41 Å, 2 Ba at 3.94 Å and 4 Sr at 3.94 Å", "Ag": "2 Ba at 3.41 Å and 6 Sr at 3.41 Å"}, "shortest_distances_of_other_pairs_Å": {"Ag–Ag": 3.94}, "lowest_mixture_of_other_formulas": [{"formula": "SrAg", "space_group": "Pnma", "share_of_atoms": 0.75, "formation_energy_eV_per_atom": -0.289, "structure_is_from": "the Materials Project"}, {"formula": "BaAg", "space_group": "Pnma", "share_of_atoms": 0.25, "formation_energy_eV_per_atom": -0.267, "structure_is_from": "the Materials Project"}], "energy_above_that_mixture_meV_per_atom": 60}, "structure": {"cell": {"a": 7.882}, "sites": [["Ba", "2a", 0, 0, 0], ["Sr", "6b", 0, 0.5, 0.5], ["Ag", "8c", 0.25, 0.25, 0.25]], "relaxed_in": "r²SCAN", "before_relaxation": {"source": "a calculated one from the Alexandria database", "space_group": "Im-3m", "cell": {"a": 7.954}, "sites": [["Ba", "2a", 0, 0, 0], ["Sr", "6b", 0, 0.5, 0.5], ["Ag", "8c", 0.25, 0.25, 0.25]]}}, "notes_on_the_results": {"notes": ["Another structure of this formula, one built by analogy with a form of Sr₃CaAg₄, in space group Pm, lies 56 meV per atom below the crystal. That structure has a formation energy of −0.280 eV per atom and 32.8 Å³ per atom, and is listed with 24 atoms in its primitive cell. On its own mesh of k-points, that structure's gap is zero in r²SCAN.", "No lower state came from starting with parallel spins. The first, coarse run had moments, which died in the relaxation."]}, "run_times": {"relaxation_and_ground_state": ["The learned potential PET-MAD, first guess at the structure, which DFT may not use (8 atoms): 10 s on 4 vCPUs (AMD EPYC).", "r²SCAN single point, 5 runs (8 atoms): from 6 s (5×5×5 k-mesh, light settings) to 20 s (5×5×5 k-mesh, spin-polarised, light settings) on 4 vCPUs (Intel Xeon), summing to 64 s.", "r²SCAN relaxation, 2 runs (8 atoms, 6×6×6 k-mesh, spin-polarised, 4 steps): 7 to 8 s each on 16 vCPUs.", "r²SCAN single point with band energies (8 atoms, 6×6×6 k-mesh, bands at 50 k-points): 22 s on 4 vCPUs (Intel Xeon).", "Together these used 10 vCPU-minutes."]}}